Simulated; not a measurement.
{"formula": "CsPbF3", "space_group": "R3c", "property": "lattice thermal conductivity", "of": {"temperature_K": 600}, "method": {"name": "the phonons' Boltzmann equation with three-phonon, four-phonon and isotope scattering, and wave-like tunnelling between branches, on forces from r²SCAN", "program": "The DFT code, phono3py 4.13 and FourPhonon 1.3, with our own scripts for the force constants", "known_error": "In our tests near 300 K, some in PBEsol, crystals that were too anharmonic for this method or had imaginary modes came out at 0.3 to 4 times the measured value."}, "notes": ["Wavevectors q are in the reciprocal axes of the conventional cell.", "The vibrations are calculated without spin–orbit coupling, which can shift them with such heavy atoms.", "The remaining notes are on the crystal's structure and ground state.", "Without spin–orbit coupling, the gap in r²SCAN of a halide of Tl or Pb is typically about 10% too narrow.", "With spin–orbit coupling a gap in r²SCAN is usually too narrow, so it needn't be nearer the real one than the gap without."], "caution": "Some of these results are doubtful; see the notes after them.", "structure": {"cell": {"a": 6.911, "c": 16.019}, "sites": [["Cs", "6a", 0, 0, 0], ["Pb", "6a", 0, 0, 0.2495], ["F", "18b", 0.04, 0.4622, 0.008]], "relaxed_in": "r²SCAN", "starting_structure": "a measured one from the Crystallography Open Database"}, "values": {"conductivity_W_per_m_K": null}, "ground_state": {"method": "r²SCAN", "program": "dft", "energy_above_hull_meV_per_atom": 0, "magnetic_order": "none"}, "notes_on_the_results": {"notes": ["The conductivity isn't settled, since in displacements as large as thermal motion's at 600 K the cubic forces are 45.8% of the harmonic ones, and we trust force constants of the lattice at rest only up to 30%. The fitted force constants give no imaginary phonon.", "Its phonons' widths are on average 83.2% of their frequencies, counting none as over 100%, where we trust this perturbation theory only up to 8%. Without four-phonon scattering, whose calculated rates are unsure once they are so high, the mean width would be 48.5%. The solution itself came to 0.50 W/(m K), as a mean over directions. That and the figures below may be far off, and count as no values. In our tests, crystals that were too anharmonic mostly came out at 0.4 to 0.9 times their measured conductivities, but CuI at 4 times. The force constants were fitted to the forces in 142 randomly displaced supercells, with Born charges found by perturbation theory with r²SCAN.", "By direction, the solution came to 0.53 W/(m K) in the plane of a and b, and 0.46 along c.", "The heat capacity is 1.85 MJ/(m³ K). In displacements as large as classical thermal motion's, the cubic forces are 46% of the harmonic ones. The strongest bonds set that figure, which says little of a loosely held atom. Over all the modes, most of which carry little heat, the phonons' widths are on average 83.2% of their frequencies, and would be 48.5% without four-phonon scattering. Four-phonon collisions make 47% of the scattering of those that carry the heat.", "Half of the heat is carried by phonons below 158 cm⁻¹, and nine tenths below 272, in a spectrum that reaches 407. Half is carried by free paths of over 0.16 nm, in modes that hold 9.7% of the heat capacity. Half is carried by phonons that are faster than 2.3 km/s, and half by those that live longer than 0.04 ps. These medians follow whichever modes still carry the heat, so more scattering can raise them.", "By frequency, in steps of 50 cm⁻¹ from zero, the shares of the heat are 37, 9, 3, 6, 25 and 15%, with 4% above 300. By branch, counted from the lowest at each wavevector, the first 6 carry 7, 11, 13, 2, 2 and 2%, and the other 24 together 62%.", "These are the 8 modes with the largest shares of the heat on this mesh of 1,215 wavevectors, each with its number of equivalent wavevectors, its frequency, speed and lifetime, and their joint share: branch 3 at q = (1/9, 0, 0), ×6, 18 cm⁻¹, 2.8 km/s, 1.5 ps, 2.7%; branch 3 at q = (1/9, 0, 1/5), ×6, 20 cm⁻¹, 2.5 km/s, 1.5 ps, 1.7%; branch 3 at q = (0, 0, 1/5), ×2, 10 cm⁻¹, 2.4 km/s, 5.7 ps, 1.6%; branch 2 at q = (1/9, 0, 0), ×6, 8 cm⁻¹, 1.2 km/s, 3.2 ps, 1.1%; branch 3 at q = (0, 1/9, 1/5), ×6, 21 cm⁻¹, 2.7 km/s, 0.83 ps, 1.1%; branch 2 at q = (0, 1/9, 1/5), ×6, 9 cm⁻¹, 1.3 km/s, 3.4 ps, 1.0%; branch 2 at q = (1/9, 0, 1/5), ×6, 10 cm⁻¹, 1.4 km/s, 2.2 ps, 0.7%; branch 1 at q = (1/9, 0, 0), ×6, 6 cm⁻¹, 1.0 km/s, 3.1 ps, 0.7%. The modes nearest Γ also stand for the longer waves that the mesh misses, so their shares, and those of the lowest frequencies, depend on the mesh. The four-phonon rates are sampled at random, so the lifetime and share of a mode that is scattered mostly that way can be far off.", "It would be 16% higher without four-phonon scattering, the same with one isotope of each element, and the same by relaxation times, which treat every collision as resisting the flow. Tunnelling between modes gives 83% of it, or 0.42 W/(m K), which is left out of the shares of the heat above. In grains of 100 nm, whose walls scatter every phonon, it is 0.50 W/(m K), or 100% as much. That includes 0.42 W/(m K) of tunnelling, which was calculated again with the walls' scattering added to the modes' widths. Of the heat in those grains, tunnelling aside, half is carried below 171 cm⁻¹ and nine tenths below 273, and the lowest three branches carry 31%. With tunnelling, the conductivity within such a grain is 0.53 W/(m K) along a, 0.53 along b and 0.46 along c. Tunnelling isn't calculated again for the mean values without four-phonon scattering and with one isotope of each element, but is held at 0.42 W/(m K).", "By the fitted force constants, the lowest optical mode at Γ is 59 cm⁻¹, moving the atoms mostly perpendicular to c, with 68% of its kinetic energy on Cs and 30% on F; and the lowest mode of the waves that double the cell, at q = (1/2, 0, 1/2), is 12 cm⁻¹, moving the atoms mostly perpendicular to c, with 48% of its kinetic energy on Cs, 29% on F and 23% on Pb. Under 40 cm⁻¹ the fit can be off by tens of cm⁻¹, and can hide a weak instability. A mode can be low because its atoms are heavy, so these shares needn't show which atom is held most loosely.", "At 600 K its phonons are strongly damped. Heat then also shifts their frequencies, which is left out, and can change the value by a third or more.", "In its harmonic spectrum, by frozen waves, a mode at Γ or on the zone's boundary is too soft, beside the calculation's noise, to be sure of its frequency or that it's real."]}, "run_times": {"this_property": ["Drawing of randomly displaced supercells: 2 s on 4 vCPUs (AMD EPYC).", "r²SCAN single point, 136 runs: from 9 s (40 atoms, 2 k-points) to 26 s (50 atoms, 4 k-points) on 4 vCPUs (AMD EPYC), summing to 38 min.", "r²SCAN single point, 10 runs: from 7 s to 12 s (both of those: 40 atoms, 2×2×2 k-mesh) on 16 vCPUs (AMD EPYC), summing to 98 s.", "r²SCAN DFPT permittivity and Born charges with their ground state (10 atoms, 50 k-points, further k-points of its own for the field's response): 10 s on 16 vCPUs (AMD EPYC).", "phono3py and FourPhonon, phonon Boltzmann transport with three-phonon scattering and randomly sampled four-phonon processes, after a fit of force constants to given forces (10 atoms, 1,215 three-phonon q-points): 3.2 min on 16 vCPUs (AMD EPYC).", "Together these used 3.9 vCPU-hours."]}}